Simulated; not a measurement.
{"material": "amorphous Hf₀.₉Y₀.₁O₁.₉₅ on Ge", "family": "amorphous insulators on silicon, germanium and other cubic channels", "design": {"channel": "Ge", "host": "Hf", "guest": "Y", "share": 0.1, "nitrogen": 0}, "what": "one cell of amorphous Hf₀.₉Y₀.₁O₁.₉₅", "formula": "Hf32Y4O70", "method": "Quenched from the melt with the learned potential PET-MAD, which also gave the vibrations, and relaxed with its cell in r²SCAN (our DFT code). The gap with vibrations is from one snapshot, so its difference from the gap at rest is noisy. A gap is at Γ. It passes over one filled level for every 20 anions, and up to as many empty ones that are spread over fewer than ten atoms. The optical permittivity is from r²SCAN in VASP.", "check_against_measurements": {"summary": "This method failed its check, against internal photoemission from one group on 12 channels and photoemission from seven groups on silicon. Between channels, a change in the insulator's conduction edge over the channel's valence edge was 0.68 eV off (root mean square), where 0.5 was allowed and predicting no change gives 0.70. A change of insulator was 0.69 eV off for electrons, against 0.64, and 0.87 for holes, against 0.92. Without silica, both were about twice as far off as predicting no change. Against internal photoemission, the conduction edges of insulators other than silica lay 0.5 eV too low on silicon, on average, and 0.5 eV too high on germanium. Barriers for holes were 0.7 eV too high on average, and Al₂O₃'s and HfO₂'s on silicon 0.9 to 2.3 eV too high. Nine of the alloy channels weren't compared, SiGe among them. The channel's gap, which the barrier for electrons subtracts, is unchecked, as are the density, the permittivity and the bonds.", "properties": {}}, "caveats": ["By our own rule, a cell is partly crystallised if its cations' strongest Bragg peak is over half a perfect crystal's. Glassy ones have 0.15 to 0.4 of it, and some lie between.", "The hybrid's gaps of these glasses can miss those of real films by about 2 eV either way. Silica's is 9.9 eV against a measured 8.9 (Afanas'ev and Stesmans, 2000)."], "quench_ps": 14.1, "partly_crystallised": false, "density_g_cm3": 8.259, "optical_permittivity_zz": 3.936, "gap_ev": {"r2scan": 4.515, "hse06": 5.623, "dielectric_dependent_pbe0": 6.426, "dielectric_dependent_pbe0_with_vibrations": 6.094}, "cations": {"Hf": {"anions_around": 6.469, "median_bond_angstrom": 2.107}, "Y": {"anions_around": 6.75, "median_bond_angstrom": 2.331}}, "largest_force_left_ev_angstrom": 0.054, "structure_from_learned_potential": {"lattice_angstrom": [[11.321, 0.0, 0.0], [0.0, 11.321, 0.0], [0.0, 0.0, 11.321]], "sites_fractional": [["O", 0.0813, 0.2115, 0.8357], ["Hf", 0.5874, 0.8934, 0.3495], ["Hf", 0.7366, 0.0627, 0.1265], ["Y", 0.3776, 0.634, 0.6264], ["Hf", 0.0214, 0.3603, 0.7487], ["Hf", 0.2121, 0.3507, 0.9718], ["O", 0.217, 0.924, 0.1911], ["O", 0.6492, 0.8126, 0.5087], ["O", 0.4288, 0.1736, 0.723], ["O", 0.8219, 0.6915, 0.4045], ["O", 0.7949, 0.7345, 0.1445], ["O", 0.6228, 0.0361, 0.9884], ["O", 0.2649, 0.3072, 0.796], ["Hf", 0.4342, 0.5999, 0.9137], ["O", 0.8829, 0.0764, 0.8184], ["Hf", 0.6074, 0.8605, 0.929], ["Hf", 0.864, 0.8235, 0.5114], ["Hf", 0.6824, 0.3671, 0.2449], ["Hf", 0.545, 0.8911, 0.6447], ["Hf", 0.9092, 0.3864, 0.0721], ["O", 0.3602, 0.8386, 0.6595], ["O", 0.1218, 0.2922, 0.6144], ["O", 0.4328, 0.7796, 0.9454], ["O", 0.3376, 0.4409, 0.6061], ["O", 0.4994, 0.419, 0.2669], ["Hf", 0.734, 0.6348, 0.7539], ["Hf", 0.629, 0.6653, 0.1425], ["O", 0.2833, 0.6511, 0.8208], ["O", 0.0634, 0.5284, 0.6734], ["Y", 0.9465, 0.8995, 0.7737], ["O", 0.8537, 0.7565, 0.6671], ["O", 0.2239, 0.8175, 0.0032], ["O", 0.4973, 0.5405, 0.7638], ["O", 0.714, 0.4115, 0.0622], ["O", 0.2969, 0.6935, 0.242], ["Hf", 0.5495, 0.1617, 0.5847], ["O", 0.0405, 0.8249, 0.4912], ["Hf", 0.0684, 0.8818, 0.0914], ["Hf", 0.9679, 0.1436, 0.964], ["O", 0.2521, 0.8896, 0.4213], ["O", 0.8701, 0.9827, 0.5855], ["O", 0.7288, 0.5626, 0.5929], ["O", 0.281, 0.0334, 0.8322], ["Hf", 0.2551, 0.09, 0.1218], ["Hf", 0.7068, 0.3177, 0.9039], ["O", 0.1335, 0.8017, 0.7482], ["O", 0.8845, 0.3081, 0.6426], ["O", 0.6611, 0.6583, 0.9536], ["O", 0.7227, 0.9637, 0.2763], ["Hf", 0.3491, 0.5166, 0.2188], ["O", 0.269, 0.0606, 0.5623], ["O", 0.0081, 0.7848, 0.9478], ["O", 0.089, 0.0143, 0.6812], ["O", 0.8133, 0.2057, 0.0363], ["O", 0.9058, 0.9957, 0.0772], ["O", 0.4905, 0.9495, 0.8188], ["O", 0.661, 0.4175, 0.4314], ["Hf", 0.6594, 0.6107, 0.4269], ["O", 0.9385, 0.5579, 0.0694], ["Hf", 0.4248, 0.3654, 0.7633], ["Hf", 0.1842, 0.8929, 0.5873], ["O", 0.4942, 0.5786, 0.4856], ["O", 0.0751, 0.5777, 0.3646], ["O", 0.5308, 0.2741, 0.9026], ["Hf", 0.7196, 0.379, 0.612], ["O", 0.7121, 0.4548, 0.7876], ["O", 0.5408, 0.3468, 0.6148], ["O", 0.7818, 0.8402, 0.889], ["O", 0.3884, 0.9967, 0.0448], ["O", 0.1019, 0.4698, 0.8895], ["O", 0.462, 0.6028, 0.0973], ["Hf", 0.208, 0.1538, 0.7063], ["Hf", 0.3693, 0.8328, 0.1288], ["Hf", 0.1612, 0.7366, 0.3593], ["O", 0.0554, 0.2819, 0.0614], ["O", 0.5049, 0.9961, 0.4908], ["O", 0.4338, 0.9416, 0.275], ["O", 0.3667, 0.4434, 0.9279], ["O", 0.5695, 0.7228, 0.3069], ["O", 0.8673, 0.3897, 0.2426], ["O", 0.5672, 0.8327, 0.1071], ["O", 0.2655, 0.1503, 0.2824], ["O", 0.8936, 0.3365, 0.8881], ["O", 0.3211, 0.2086, 0.0074], ["Hf", 0.3433, 0.0497, 0.3999], ["Hf", 0.8562, 0.7016, 0.986], ["Hf", 0.0892, 0.6295, 0.8124], ["Y", 0.1604, 0.4697, 0.5077], ["O", 0.8974, 0.6122, 0.8332], ["O", 0.3007, 0.4466, 0.3752], ["O", 0.4403, 0.2141, 0.451], ["O", 0.7067, 0.5545, 0.2596], ["O", 0.2359, 0.4437, 0.1196], ["O", 0.0345, 0.7724, 0.2275], ["Hf", 0.8123, 0.1301, 0.6586], ["Hf", 0.3014, 0.8571, 0.8449], ["O", 0.2254, 0.6685, 0.5186], ["O", 0.7113, 0.2074, 0.5246], ["Hf", 0.4562, 0.3992, 0.4516], ["O", 0.6683, 0.1971, 0.2175], ["Hf", 0.4472, 0.1102, 0.9049], ["Y", 0.9142, 0.6044, 0.2606], ["O", 0.6912, 0.2331, 0.7446], ["O", 0.1122, 0.049, 0.0252], ["O", 0.6508, 0.0264, 0.6663], ["O", 0.6008, 0.7599, 0.7492]]}, "structure_after_r2scan": {"lattice_angstrom": [[11.106, -0.044, 0.027], [-0.044, 11.368, 0.051], [0.027, 0.051, 11.446]], "sites_fractional": [["O", 0.0749, 0.1966, 0.826], ["Hf", 0.5868, 0.8958, 0.3543], ["Hf", 0.7303, 0.0634, 0.1275], ["Y", 0.38, 0.6344, 0.6286], ["Hf", 0.0339, 0.3544, 0.7519], ["Hf", 0.2184, 0.3587, 0.9788], ["O", 0.212, 0.9288, 0.1896], ["O", 0.6517, 0.8161, 0.5113], ["O", 0.4179, 0.1785, 0.7225], ["O", 0.8258, 0.6906, 0.4032], ["O", 0.7985, 0.7354, 0.1393], ["O", 0.6196, 0.0378, 0.9857], ["O", 0.2512, 0.3177, 0.7972], ["Hf", 0.4486, 0.6019, 0.9155], ["O", 0.8763, 0.068, 0.8201], ["Hf", 0.6055, 0.8634, 0.9285], ["Hf", 0.859, 0.8243, 0.5109], ["Hf", 0.682, 0.3676, 0.241], ["Hf", 0.5451, 0.8918, 0.6453], ["Hf", 0.9125, 0.3846, 0.0695], ["O", 0.3602, 0.8388, 0.6589], ["O", 0.1273, 0.2882, 0.6114], ["O", 0.4318, 0.78, 0.9487], ["O", 0.3386, 0.4429, 0.6077], ["O", 0.5004, 0.4221, 0.27], ["Hf", 0.7293, 0.6312, 0.7492], ["Hf", 0.6282, 0.6718, 0.1471], ["O", 0.2894, 0.6505, 0.8224], ["O", 0.0736, 0.5243, 0.6776], ["Y", 0.9446, 0.8939, 0.7729], ["O", 0.849, 0.756, 0.6643], ["O", 0.2213, 0.8203, 0.0053], ["O", 0.5053, 0.5401, 0.7629], ["O", 0.7157, 0.4072, 0.0597], ["O", 0.2999, 0.6992, 0.2443], ["Hf", 0.5485, 0.1628, 0.5873], ["O", 0.0398, 0.8249, 0.4909], ["Hf", 0.0599, 0.8821, 0.0926], ["Hf", 0.9648, 0.1404, 0.9601], ["O", 0.253, 0.8919, 0.4198], ["O", 0.8682, 0.9822, 0.5848], ["O", 0.7305, 0.5608, 0.5912], ["O", 0.2788, 0.0304, 0.8339], ["Hf", 0.2478, 0.0948, 0.12], ["Hf", 0.7076, 0.3149, 0.9014], ["O", 0.1332, 0.7982, 0.7493], ["O", 0.8915, 0.3073, 0.6456], ["O", 0.6534, 0.6553, 0.9547], ["O", 0.7229, 0.967, 0.28], ["Hf", 0.3502, 0.5231, 0.2246], ["O", 0.2691, 0.0597, 0.5601], ["O", 0.0028, 0.7876, 0.9505], ["O", 0.0893, 0.009, 0.68], ["O", 0.81, 0.2029, 0.0352], ["O", 0.8987, 0.9952, 0.0805], ["O", 0.488, 0.9493, 0.8182], ["O", 0.6648, 0.4168, 0.4306], ["Hf", 0.6633, 0.6064, 0.4247], ["O", 0.9388, 0.5565, 0.0664], ["Hf", 0.4199, 0.3682, 0.7627], ["Hf", 0.1861, 0.8914, 0.5856], ["O", 0.4959, 0.5792, 0.4862], ["O", 0.076, 0.5777, 0.365], ["O", 0.5287, 0.2724, 0.8983], ["Hf", 0.7248, 0.3772, 0.6128], ["O", 0.7183, 0.4523, 0.7871], ["O", 0.5422, 0.3469, 0.6167], ["O", 0.7783, 0.8353, 0.8857], ["O", 0.3863, 0.003, 0.0476], ["O", 0.0996, 0.4691, 0.8963], ["O", 0.4655, 0.5987, 0.099], ["Hf", 0.2093, 0.1497, 0.7049], ["Hf", 0.3654, 0.8403, 0.1294], ["Hf", 0.1605, 0.7389, 0.3621], ["O", 0.0607, 0.2768, 0.0584], ["O", 0.5051, 0.9975, 0.4924], ["O", 0.4354, 0.9465, 0.2754], ["O", 0.3744, 0.446, 0.9272], ["O", 0.5737, 0.7257, 0.3097], ["O", 0.8692, 0.3873, 0.2377], ["O", 0.568, 0.8374, 0.1068], ["O", 0.2631, 0.1505, 0.28], ["O", 0.8983, 0.3299, 0.8887], ["O", 0.3188, 0.2107, 0.0038], ["Hf", 0.343, 0.0531, 0.3981], ["Hf", 0.8525, 0.6949, 0.9813], ["Hf", 0.0924, 0.6252, 0.8126], ["Y", 0.1585, 0.4691, 0.5073], ["O", 0.8987, 0.6138, 0.8281], ["O", 0.3011, 0.4485, 0.3781], ["O", 0.4412, 0.216, 0.452], ["O", 0.7085, 0.555, 0.2567], ["O", 0.2377, 0.4515, 0.1232], ["O", 0.0351, 0.7714, 0.2297], ["Hf", 0.8169, 0.1289, 0.6607], ["Hf", 0.2982, 0.8542, 0.8457], ["O", 0.2275, 0.6702, 0.5189], ["O", 0.7131, 0.2081, 0.5279], ["Hf", 0.458, 0.3998, 0.4538], ["O", 0.6629, 0.1981, 0.2165], ["Hf", 0.4448, 0.1092, 0.9052], ["Y", 0.9172, 0.6054, 0.2561], ["O", 0.6926, 0.2324, 0.7438], ["O", 0.1078, 0.0451, 0.0212], ["O", 0.6494, 0.029, 0.6692], ["O", 0.5952, 0.7577, 0.7478]]}, "run_times": ["r²SCAN and HSE06 on the channel's crystal in our DFT code (8 atoms): 44 s on 16 vCPUs (Intel Xeon).", "melt, quench and vibrations of the glass with PET-MAD, 6 runs (106 atoms): 2,317 to 2,906 s each on 4 vCPUs (AMD EPYC).", "r²SCAN relaxation of the glass in our DFT code, 6 runs (106 atoms): 122 to 735 s each on 16 vCPUs (AMD EPYC, Intel Xeon).", "levels of the glass in our DFT code, once with HSE06 and twice with dielectric-dependent PBE0, 6 runs (106 atoms): 489 to 1,132 s each on 16 vCPUs (AMD EPYC, Intel Xeon).", "melt and quench of the insulator on the channel with PET-MAD, 10 runs (225 atoms): 771 to 1,167 s each on 16 vCPUs (AMD EPYC, Intel Xeon).", "r²SCAN relaxation of the stack in our DFT code, 10 runs (225 atoms): 442 to 1,958 s each on 16 vCPUs (AMD EPYC, Intel Xeon)."]}